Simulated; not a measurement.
{"title": "On LaF₃(0001), HCl hands one Cl to one La atom, and leaves with one of the surface's halogen atoms", "sort": "barrier of a ligand exchange", "process": "A model of a step in thermal atomic layer etching. Materials and reagents are varied systematically, so this pair needn't be a known or workable etch.", "equation": "F* + HCl → Cl* + HF", "notation": "A star marks what is bound to the surface. Each gas is the one written molecule, though some would condense or form dimers, as those of Al and Ga do strongly.", "surface": "LaF₃(0001). The reacting atom is one of the top La atoms, chosen for its low coordination. It starts with 9 F as neighbours, of which no F is terminal. Only paths that hand the ligand to that atom were searched.", "series": [{"series": "On fluorides and fluorinated surfaces, HCl hands one Cl to a metal atom, and leaves with one of the surface's halogen atoms", "what_changes": "the surface", "here": "LaF₃(0001)"}, {"series": "On LaF₃(0001), a reagent hands one Cl to one La atom, and leaves with one of the surface's halogen atoms", "what_changes": "the reagent", "here": "HCl"}, {"series": "On LaF₃(0001), HL hands one L to one La atom, and leaves with one of the surface's halogen atoms", "what_changes": "the ligand L", "here": "Cl"}], "method": {"slab": "The slab was cut from the crystal, at r²SCAN+rVV10's lattice, as a stoichiometric and nonpolar one whose ending the learned potential PET-MAD chose. Both its sides were relaxed in r²SCAN+rVV10 before its lowest atoms were held. For this record DFT relaxed all but the 24 held atoms of the slab's 108 (La₂₇F₈₁), in a periodic cell of 12.39 by 12.39 Å at 60° (1.33 nm²) that is 25 Å high.", "dft": "Plane-wave PAW DFT, with a cutoff of 570 eV (around which the plane waves fade out), the Γ point alone, Gaussian smearing of 0.02 eV and a dipole correction. Each gas is one molecule in a box, at the same cutoff. Structures were converged on r²SCAN+rVV10's own forces, to 0.03 eV/Å unless a doubt says otherwise, by our optimiser, in which a learned potential only chooses the next point. Each energy is then a single point with a search for lower electronic states, magnetic ones included. The values in HSE06-D3(BJ), rev-vdW-DF2, RPBE and ωB97M-V are such single points on r²SCAN+rVV10's structures, and not those methods' own minima or saddles. RPBE has no dispersion term, so can put a state that dispersion binds, as it does a large adsorbed molecule, far too high.", "search": "Paths were searched with the potential PET-MAD (PET-MAD-S 1.6, learned from r²SCAN without spin), with D3(BJ) added. From 16 choices of reacting atoms it relaxed 201 poses with the bonds half made, tried to climb from 34 of them to saddles, and drove the bonds from 20 other starts, and found 38 paths, repeats included. The choices were of these sorts: H goes to a bridging F of the same La atom; H goes to a bridging F that isn't bonded to that La atom. 5 of the lowest paths were then tried in DFT. The record gives one that runs downhill from the gas if there is one, and otherwise the lowest, preferring those without side reactions. Each saddle has a negative curvature in DFT, and was followed down on both sides. A lower path, or another reaction altogether, may exist. Any barrier between the gas and the path's start wasn't searched for in DFT. Where a path's products lie above its saddle, it was ranked mostly by their energy in the potential. The potential also searched for deeper bound states, from about 30 starts in which the ligand had already passed.", "zero_point_terms": "They are harmonic, from the vibrations of 5 atoms at and around the reacting bonds, with all the others held.", "warnings": "The optimiser's points go through the program's interface for dynamics, which can warn of a trajectory's energy whenever the search jumps to an unrelated structure. A real change of electronic state at a given structure shows against its single point, and is then listed as a doubt."}, "known_errors": ["This sort missed our check against the temperatures at which chlorosilanes begin to exchange Cl for F on fluoride powders, which tests only an order. Over 14 cases, the path's highest point over the free reagent in r²SCAN+rVV10 put 16 of 22 like pairs (73%) in the measured order, where the mark was 75% and chance gives 50%. No other reagent or sort of surface was tested. Si(CH₃)₄, which doesn't react, lay above SiCl₄ on 5 of the 5 fluorides that have both values, where the mark was 5 of 6. No single step's measured barrier was found.", "A search with twice the effort and another seed led DFT to a highest saddle or a product over 0.1 eV lower in 8 of 28 repeated cases (by up to 1.19 eV), and to another sort of outcome in 3. On bare oxides alone, it found a lower one in 4 of 7. A finer k-mesh changed 14 cases' energies by 0.003 eV on average (0.4% of their mean size), and by at most 0.01.", "Molecules and crystals passed our check of the changes between like cases, against measured or tabulated enthalpies, which include the vibrations that these energies lack. r²SCAN+rVV10's mean errors, with their shares of the enthalpies' mean size, were 0.17 eV (5%) for 19 sublimations of halides, 0.10 eV (9%) for 13 gaseous dimers and adducts, 0.31 eV (33%) for 9 gas reactions that each exchange two to four F for Cl (half of it from InF₃ alone) and 0.33 eV (35%) for 4 reactions that form gaseous acetylacetonates. In the first two groups its values mostly lie above the enthalpies. On r²SCAN+rVV10's structures the four shares were 4, 8, 50 and 52% in HSE06-D3(BJ); 11, 10, 39 and 46% in rev-vdW-DF2; 43, 42, 41 and 53% in RPBE; 4, 5, 35 and 24% in ωB97M-V.", "Energies are electronic ones, extrapolated to no smearing, with no zero-point, thermal or entropy terms and no spin–orbit coupling. They hold for this slab and coverage, and the slab's size wasn't varied for this case."], "reacting_bonds": {"site_and_mechanism": "H goes to a bridging F of the same La atom", "bonds_to_form": ["Cl110–La27", "H109–F98"], "bonds_to_break": ["H109–Cl110"], "bonds_free_to_break_or_stay": ["F98–La7", "F98–La27"]}, "outcome": "One saddle was found on the path. This path's largest rise is from the path's end to the products apart. Off this path, a larger rise is the leaving molecule's desorption (with any later settling of the surface), after the exchange, from the most strongly bound state that a separate search found.", "values": [{"quantity": "barrier", "definition": "The energy of the saddle less that of the path's start.", "eV": {"r²SCAN+rVV10": 0.14, "HSE06-D3(BJ)": 0.15, "rev-vdW-DF2": 0.2, "RPBE": 0.26, "ωB97M-V": 0.17}, "agreement": "The slab's 4 methods with dispersion span 0.06 eV, or 43% of r²SCAN+rVV10's value.", "zero_point_term_to_add_eV": {"r²SCAN+rVV10": 0.01}}, {"quantity": "saddle's energy from the gas", "definition": "The energy of the saddle less that of the reactants apart. It's negative where the saddle lies below the gas's level.", "eV": {"r²SCAN+rVV10": -0.42, "HSE06-D3(BJ)": -0.4, "rev-vdW-DF2": -0.29, "RPBE": 0.19, "ωB97M-V": -0.34}, "agreement": "The slab's 4 methods with dispersion agree on the sign, and span 0.13 eV, or 31% of r²SCAN+rVV10's value. RPBE, without dispersion, has the opposite sign to r²SCAN+rVV10.", "zero_point_term_to_add_eV": {"r²SCAN+rVV10": 0.06}}, {"quantity": "reverse barrier", "definition": "The energy of the saddle less that of the path's end.", "eV": {"r²SCAN+rVV10": 0.29, "HSE06-D3(BJ)": 0.37, "rev-vdW-DF2": 0.29, "RPBE": 0.35, "ωB97M-V": 0.38}, "agreement": "The slab's 4 methods with dispersion span 0.09 eV, or 31% of r²SCAN+rVV10's value.", "zero_point_term_to_add_eV": {"r²SCAN+rVV10": -0.05}}, {"quantity": "largest rise", "definition": "Each method's own largest rise from one state to a later one, between the reactants and the products, among the path's states that it calculated. In r²SCAN+rVV10 it's from the path's end to the products apart.", "eV": {"r²SCAN+rVV10": 0.55, "HSE06-D3(BJ)": 0.46, "rev-vdW-DF2": 0.47, "RPBE": 0.26, "ωB97M-V": 0.5}, "agreement": "The slab's 4 methods with dispersion span 0.09 eV, or 16% of r²SCAN+rVV10's value.", "zero_point_term_to_add_eV": {"r²SCAN+rVV10": -0.06}}, {"quantity": "adsorption energy", "definition": "The energy of the path's start less that of the reactants apart. It's negative where the gas binds, before it reacts. Only places near the reacting sites were searched.", "eV": {"r²SCAN+rVV10": -0.56, "HSE06-D3(BJ)": -0.55, "rev-vdW-DF2": -0.48, "RPBE": -0.07, "ωB97M-V": -0.51}, "agreement": "The slab's 4 methods with dispersion agree on the sign, and span 0.08 eV, or 14% of r²SCAN+rVV10's value. RPBE, without dispersion, has the same sign as r²SCAN+rVV10.", "zero_point_term_to_add_eV": {"r²SCAN+rVV10": 0.05}}, {"quantity": "reaction energy", "definition": "The energy of the products apart less that of the reactants apart. It's negative where the step releases energy. The surface after was relaxed from this path's end, and may not be in its lowest form.", "eV": {"r²SCAN+rVV10": -0.15, "HSE06-D3(BJ)": -0.3, "rev-vdW-DF2": -0.11, "RPBE": 0.06, "ωB97M-V": -0.22}, "agreement": "The slab's 4 methods with dispersion agree on the sign, and span 0.19 eV, or 127% of r²SCAN+rVV10's value. RPBE, without dispersion, has the opposite sign to r²SCAN+rVV10.", "zero_point_term_to_add_eV": {"r²SCAN+rVV10": 0.05}}, {"quantity": "reaction energy before anything leaves", "definition": "The energy of the path's end less that of the reactants apart.", "eV": {"r²SCAN+rVV10": -0.7, "HSE06-D3(BJ)": -0.77, "rev-vdW-DF2": -0.57, "RPBE": -0.15, "ωB97M-V": -0.72}, "agreement": "The slab's 4 methods with dispersion agree on the sign, and span 0.20 eV, or 29% of r²SCAN+rVV10's value. RPBE, without dispersion, has the same sign as r²SCAN+rVV10.", "zero_point_term_to_add_eV": {"r²SCAN+rVV10": 0.12}}, {"quantity": "desorption energy of what leaves", "definition": "The energy of the products apart less that of the path's end. It includes the surface's relaxation afterwards, and no barrier to it was searched for.", "eV": {"r²SCAN+rVV10": 0.55, "HSE06-D3(BJ)": 0.46, "rev-vdW-DF2": 0.47, "RPBE": 0.21, "ωB97M-V": 0.5}, "agreement": "The slab's 4 methods with dispersion agree on the sign, and span 0.09 eV, or 16% of r²SCAN+rVV10's value. RPBE, without dispersion, has the same sign as r²SCAN+rVV10.", "zero_point_term_to_add_eV": {"r²SCAN+rVV10": -0.06}}, {"quantity": "energy of the deepest bound state that a separate search found", "definition": "From the reactants apart. The potential proposed it, and DFT relaxed it. The way into it wasn't calculated. In it the exchange is done, and the molecule that is to leave is still adsorbed. It has the bonds La7–Cl110 3.02, La19–Cl110 3.17, La22–F98 2.52, La27–Cl110 2.92 and F98–H109 0.99 Å.", "eV": {"r²SCAN+rVV10": -1.0, "HSE06-D3(BJ)": -1.05, "rev-vdW-DF2": -0.83, "RPBE": -0.29, "ωB97M-V": -0.97}, "agreement": "The slab's 4 methods with dispersion agree on the sign, and span 0.22 eV, or 22% of r²SCAN+rVV10's value. RPBE, without dispersion, has the same sign as r²SCAN+rVV10."}, {"quantity": "rise from that state", "definition": "The energy of the leaving gas and the surface after the step, less that state's. It is the leaving molecule's desorption (with any later settling of the surface), after the exchange, from the most strongly bound state that a separate search found. It matters only if the molecule reaches that state. The other values count from the path's own states.", "eV": {"r²SCAN+rVV10": 0.84, "HSE06-D3(BJ)": 0.75, "rev-vdW-DF2": 0.72, "RPBE": 0.35, "ωB97M-V": 0.75}, "agreement": "The slab's 4 methods with dispersion span 0.12 eV, or 14% of r²SCAN+rVV10's value."}], "rate_constants": {"about": "log₁₀ of rates in s⁻¹ over one saddle at one site, by harmonic transition-state theory. Each takes its method's energies, and r²SCAN+rVV10's quantum vibrations of the atoms that the zero-point terms cover, with those under 50 cm⁻¹ raised to that. The spread is that of the methods with dispersion. It isn't the whole error, since tunnelling, other paths, anharmonic motion and the other atoms' entropy are left out. None is given where a barrier is too low for the theory, or from a molecule that the method binds by under 3kT. They haven't been checked against measurements, and aren't rates of growth or etching.", "tables": [{"of": "From the gas over the saddle. It's for a free site and an ideal gas at 1 Torr, and holds while adsorbed molecules mostly desorb again. None is given where they would mostly fill the site. The products lie above this saddle, so the whole step can be far slower.", "rates": [{"celsius": 250, "log10_per_second": {"r²SCAN+rVV10": null, "HSE06-D3(BJ)": null, "rev-vdW-DF2": 4.6, "RPBE": -0.1, "ωB97M-V": null}}, {"celsius": 350, "log10_per_second": {"r²SCAN+rVV10": null, "HSE06-D3(BJ)": null, "rev-vdW-DF2": 4.2, "RPBE": 0.3, "ωB97M-V": 4.6}}]}, {"of": "From the path's start over the saddle. The molecule can desorb instead, so this doesn't rank gases by how readily they react. The products lie above this saddle, so the whole step can be far slower.", "rates": [{"celsius": 150, "log10_per_second": {"r²SCAN+rVV10": 10.4, "HSE06-D3(BJ)": 10.3, "rev-vdW-DF2": 9.8, "RPBE": null, "ωB97M-V": 10.1}, "spread_in_decades": 0.6}, {"celsius": 250, "log10_per_second": {"r²SCAN+rVV10": 10.8, "HSE06-D3(BJ)": 10.7, "rev-vdW-DF2": 10.3, "RPBE": null, "ωB97M-V": 10.5}, "spread_in_decades": 0.5}, {"celsius": 350, "log10_per_second": {"r²SCAN+rVV10": 11.0, "HSE06-D3(BJ)": 10.9, "rev-vdW-DF2": 10.6, "RPBE": null, "ωB97M-V": 10.8}, "spread_in_decades": 0.4}]}, {"of": "Backwards from the path's end over the saddle. The molecule can desorb instead, so this doesn't rank gases by how readily they react.", "rates": [{"celsius": 150, "log10_per_second": {"r²SCAN+rVV10": 9.3, "HSE06-D3(BJ)": 8.3, "rev-vdW-DF2": 9.3, "RPBE": 8.6, "ωB97M-V": 8.2}, "spread_in_decades": 1.1}, {"celsius": 250, "log10_per_second": {"r²SCAN+rVV10": 9.8, "HSE06-D3(BJ)": 9.0, "rev-vdW-DF2": 9.8, "RPBE": 9.2, "ωB97M-V": 8.9}, "spread_in_decades": 0.9}, {"celsius": 350, "log10_per_second": {"r²SCAN+rVV10": 10.2, "HSE06-D3(BJ)": 9.5, "rev-vdW-DF2": 10.1, "RPBE": null, "ωB97M-V": 9.4}, "spread_in_decades": 0.8}]}]}, "states": {"about": "All of these are r²SCAN+rVV10's, unless a key names another method. An atom's number is its place in the cell, and a bonded neighbour is any atom within about 1.3 times the sum of the covalent radii, which at a saddle can be a mere contact. Energies count from the surface before the step, with any arriving gas far away. An imaginary wavenumber is from DFT's curvature along a direction that the optimiser's model gave, so its size is a lower limit. Stiff vibrations are the harmonic ones above 1300 cm⁻¹, of the atoms around the reacting bonds alone. A slab's gap and edges are those of the whole thin slab at its k-points, surface states and underside included, so they aren't the material's own. Where a molecule has no bound empty level, its LUMO is a state of its box. The dipole is the whole cell's, and is positive where its positive end is on top.", "in_order": [{"state": "the surface before the step", "is": "a minimum", "lengths_Å": {"F98–La7": 2.42, "F98–La27": 2.37}, "bonded_neighbours_Å": {"La7": "9 F at 2.37 to 2.97", "La27": "9 F at 2.37 to 2.97", "F98": "La27 2.37, La7 2.42"}, "bader_charges_e": {"La7": 2.39, "La27": 2.39, "F98": -0.79}, "gap_eV": {"r²SCAN+rVV10": 6.93, "HSE06-D3(BJ)": 9.03}, "band_edges_from_the_vacuum_eV": {"r²SCAN+rVV10": {"highest_filled": -8.97, "lowest_empty": -2.04}, "HSE06-D3(BJ)": {"highest_filled": -10.03, "lowest_empty": -1.0}}, "dipole_e_Å": 0.01}, {"state": "the arriving gas", "is": "a molecule of HCl", "lengths_Å": {"H109–Cl110": 1.28}, "stiff_vibrations_per_cm": [2969], "bonded_neighbours_Å": {"H109": "Cl110 1.28", "Cl110": "H109 1.28"}, "bader_charges_e": {"H109": 0.29, "Cl110": -0.29}, "homo_lumo_gap_eV": {"r²SCAN+rVV10": 7.77, "HSE06-D3(BJ)": 8.29}}, {"state": "the path's start", "is": "a minimum", "energy_eV": -0.56, "lengths_Å": {"Cl110–La27": 4.46, "H109–F98": 1.45, "H109–Cl110": 1.36, "F98–La7": 2.51, "F98–La27": 2.47}, "stiff_vibrations_per_cm": [1979], "bonded_neighbours_Å": {"La7": "9 F at 2.41 to 2.76", "La27": "9 F at 2.38 to 2.84", "F98": "La27 2.47, La7 2.51", "H109": "Cl110 1.36", "Cl110": "H109 1.36, La19 3.11"}, "bader_charges_e": {"La7": 2.4, "La27": 2.4, "F98": -0.78, "H109": 0.47, "Cl110": -0.48, "sum over the atoms from the gas": -0.02}, "gap_eV": {"r²SCAN+rVV10": 6.02, "HSE06-D3(BJ)": 7.85}, "dipole_e_Å": -0.1, "other_bonds_since_the_reactants": "La7–F91, La16–F92 and La19–Cl110 formed"}, {"state": "the saddle", "is": "a saddle", "energy_eV": -0.42, "lengths_Å": {"Cl110–La27": 3.59, "H109–F98": 1.07, "H109–Cl110": 1.61, "F98–La7": 2.51, "F98–La27": 2.87}, "angles_deg": {"H109–Cl110–La27": 58, "F98–La27–Cl110": 47, "Cl110–H109–F98": 166, "La7–F98–H109": 126, "La27–F98–H109": 89}, "imaginary_wavenumber_per_cm": 57, "stiff_vibrations_per_cm": [1739], "bonded_neighbours_Å": {"La7": "9 F at 2.41 to 2.68", "La27": "9 F at 2.38 to 2.87", "F98": "H109 1.07, La7 2.51, La27 2.87", "H109": "F98 1.07, Cl110 1.61", "Cl110": "H109 1.61, La19 3.00"}, "bader_charges_e": {"La7": 2.4, "La27": 2.4, "F98": -0.77, "H109": 0.63, "Cl110": -0.68}, "gap_eV": {"r²SCAN+rVV10": 5.43, "HSE06-D3(BJ)": 7.47}, "dipole_e_Å": -0.17, "other_bonds_since_the_reactants": "La7–F91, La16–F92 and La19–Cl110 formed"}, {"state": "the path's end", "is": "a minimum", "energy_eV": -0.7, "lengths_Å": {"Cl110–La27": 2.95, "H109–F98": 0.96, "H109–Cl110": 1.95, "F98–La7": 2.6, "F98–La27": 5.04}, "stiff_vibrations_per_cm": [3265], "bonded_neighbours_Å": {"La7": "9 F at 2.41 to 2.83, Cl110 3.48", "La27": "8 F at 2.41 to 2.80, Cl110 2.95", "F98": "H109 0.96, La7 2.60", "H109": "F98 0.96", "Cl110": "La27 2.95, La19 3.11, La7 3.48"}, "bader_charges_e": {"La7": 2.39, "La27": 2.37, "F98": -0.76, "H109": 0.71, "Cl110": -0.74}, "gap_eV": {"r²SCAN+rVV10": 6.22, "HSE06-D3(BJ)": 8.02}, "dipole_e_Å": -0.08, "other_bonds_since_the_reactants": "La7–Cl110 and La19–Cl110 formed"}, {"state": "the surface after the step", "is": "a minimum", "lengths_Å": {"Cl110–La27": 2.92}, "bonded_neighbours_Å": {"La7": "8 F at 2.36 to 2.87, Cl110 3.07", "La27": "8 F at 2.42 to 2.81, Cl110 2.92", "Cl110": "La27 2.92, La7 3.07, La19 3.10"}, "bader_charges_e": {"La7": 2.37, "La27": 2.37, "Cl110": -0.75}, "gap_eV": {"r²SCAN+rVV10": 5.94, "HSE06-D3(BJ)": 7.71}, "band_edges_from_the_vacuum_eV": {"r²SCAN+rVV10": {"highest_filled": -8.2, "lowest_empty": -2.27}, "HSE06-D3(BJ)": {"highest_filled": -8.86, "lowest_empty": -1.15}}, "dipole_e_Å": -0.12, "other_bonds_since_the_reactants": "La7–Cl110 and La19–Cl110 formed"}, {"state": "the leaving gas", "is": "a molecule of HF", "lengths_Å": {"H109–F98": 0.92}, "stiff_vibrations_per_cm": [4093], "bonded_neighbours_Å": {"F98": "H109 0.92", "H109": "F98 0.92"}, "bader_charges_e": {"F98": -0.72, "H109": 0.72}, "homo_lumo_gap_eV": {"r²SCAN+rVV10": 9.74, "HSE06-D3(BJ)": 10.74}}]}, "structures": {"about": "Positions in Å of the reacting groups and the atoms that hold them, with the vacuum along +z. The minima and saddles are r²SCAN+rVV10's. The slab is periodic in its plane, so two bonded atoms may be printed a cell apart.", "the path's start": "La7 6.26 -1.18 14.47; La19 8.45 2.48 14.55; La27 4.10 2.21 14.46; F98 5.55 0.78 15.86; H109 6.45 1.42 16.80; Cl110 7.40 2.14 17.45", "the saddle": "La7 6.30 -1.29 14.46; La19 8.41 2.45 14.56; La27 4.10 2.27 14.47; F98 5.41 0.33 16.15; H109 5.96 1.13 16.61; Cl110 6.66 2.53 16.99", "the path's end": "La7 6.32 -1.25 14.53; La19 8.35 2.38 14.52; La27 4.01 2.39 14.50; F98 6.51 -1.11 17.12; H109 6.38 -0.16 17.19; Cl110 6.06 1.63 16.48", "the deeper bound state": "La7 6.13 -1.17 14.45; La19 8.34 2.29 14.49; La22 6.15 6.07 14.52; La27 4.01 2.41 14.49; F33 8.04 -2.22 13.26; F39 5.90 -1.14 12.05; F55 4.08 -2.65 13.29; F60 6.20 -3.60 14.80; F65 6.57 1.08 13.30; F66 8.31 -0.12 14.97; F75 4.27 2.11 12.08; F83 3.81 4.45 13.18; F84 1.90 1.53 13.25; F85 4.19 0.09 13.83; F86 1.98 3.61 15.06; F87 6.21 3.60 14.38; F92 4.22 -1.76 15.71; F97 4.16 5.17 15.56; F98 6.90 5.29 16.79; F99 2.50 0.91 15.67; H109 7.76 4.85 16.53; Cl110 5.97 1.21 16.30"}, "run_times": ["search for a molecule's low forms with the learned potential OrbMol-v2, 2 runs (2 atoms): 9 to 16 s each on 8 vCPUs (AMD EPYC).", "search for the step's paths with the learned potential PET-MAD and D3(BJ) (110 atoms): 2,162 s on 16 vCPUs (Intel Xeon).", "r²SCAN+rVV10 relaxation, with the learned potential PET-MAD choosing the steps, 12 runs (108 to 110 atoms): 36 to 116 s each on 16 vCPUs (AMD EPYC).", "r²SCAN+rVV10 single point, with a search for lower electronic states, 15 runs (108 to 110 atoms): 58 to 217 s each on 16 vCPUs (AMD EPYC, Intel Xeon).", "r²SCAN+rVV10 relaxation of a molecule in the DFT code, with the learned potential PET-MAD choosing the steps, 3 runs (2 atoms): 9 to 20 s each on 8 vCPUs (AMD EPYC).", "r²SCAN+rVV10 single point of a molecule in the DFT code, with a search for lower electronic states, 5 runs (2 atoms): 14 to 37 s each on 8 vCPUs (AMD EPYC).", "r²SCAN+rVV10 search for saddles and their ends in the DFT code, with the learned potential PET-MAD choosing the steps (110 atoms): 1,222 s on 16 vCPUs (Intel Xeon).", "rev-vdW-DF2 single point of a molecule in the DFT code, with a search for lower electronic states, 4 runs (2 atoms): 14 to 21 s each on 8 vCPUs (AMD EPYC).", "RPBE single point of a molecule in the DFT code, with a search for lower electronic states, 4 runs (2 atoms): 8 to 9 s each on 8 vCPUs (AMD EPYC).", "HSE06-D3(BJ) single point of a molecule in the DFT code, with a search for lower electronic states, 4 runs (2 atoms): 13 to 19 s each on 8 vCPUs (AMD EPYC).", "ωB97M-V single point of a molecule in the DFT code, with a search for lower electronic states, 4 runs (2 atoms): 36 to 66 s each on 8 vCPUs (AMD EPYC).", "rev-vdW-DF2 single point, with a search for lower electronic states, 4 runs (108 to 110 atoms): 46 to 99 s each on 16 vCPUs (AMD EPYC, Intel Xeon).", "RPBE single point, with a search for lower electronic states, 4 runs (108 to 110 atoms): 44 to 102 s each on 16 vCPUs (AMD EPYC, Intel Xeon).", "HSE06-D3(BJ) single point, with a search for lower electronic states, 2 runs (108 atoms): 12 to 19 s each on one H200.", "ωB97M-V single point, with a search for lower electronic states, 3 runs (108 atoms): 23 to 39 s each on one H200.", "rev-vdW-DF2 single points on 4 structures in the DFT code, with a search for lower electronic states (110 atoms): 210 s on 16 vCPUs (AMD EPYC).", "RPBE single points on 4 structures in the DFT code, with a search for lower electronic states (110 atoms): 207 s on 16 vCPUs (AMD EPYC).", "HSE06-D3(BJ) single points on 4 structures in the DFT code, with a search for lower electronic states (110 atoms): 65 s on one H200.", "ωB97M-V single points on 4 structures in the DFT code, with a search for lower electronic states (110 atoms): 120 s on one H200.", "r²SCAN+rVV10 force constants by finite differences in the DFT code, 5 runs (108 to 110 atoms): 203 to 318 s each on 16 vCPUs (AMD EPYC).", "r²SCAN+rVV10 force constants by finite differences in the DFT code, 2 runs (2 atoms): 25 to 41 s each on 8 vCPUs (AMD EPYC).", "search for bound states with the learned potential PET-MAD and D3(BJ) (110 atoms): 311 s on 16 vCPUs (Intel Xeon).", "HSE06-D3(BJ) single point, with a search for lower electronic states, 2 runs (108 to 110 atoms): 15 to 18 s each on one H100.", "ωB97M-V single point, with a search for lower electronic states (110 atoms): 36 s on one H100.", "search for low forms with the learned potential PET-MAD and D3(BJ) (108 atoms): 1,321 s on 16 vCPUs (AMD EPYC).", "r²SCAN+rVV10 relaxation of a molecule in the DFT code, with the learned potential OrbMol-v2 choosing the steps, 2 runs (2 atoms): 12 to 13 s each on 16 vCPUs (AMD EPYC)."]}